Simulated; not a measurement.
{"formula": "RbAgYF5", "space_group": "C2/c", "property": "Bader charges", "method": {"name": "r²SCAN, with Bader's analysis of the density", "program": "our DFT code", "known_error": "In our tests on over 100 crystals, our DFT code's and VASP's mean charges of an element differed by 0.01 e in the median, and by about 0.3 e at most, in perchlorates, where our DFT code's match a calculation with all the electrons."}, "notes": ["A Bader charge is not an oxidation state: in a salt it's usually smaller, and in an alloy it also counts how the atoms share the space.", "Our own script averages the atoms' charges, and gives any maximum of the density on a bond between two like atoms of a non-metal or metalloid to those atoms.", "The remaining notes are on the crystal's structure and ground state.", "r²SCAN puts Cu's and Ag's filled d levels too high, so such a compound's gap is typically 1 to 2 eV too narrow, and can close."], "values": {"mean_charges_e": {"Rb": 0.91, "Ag": 0.76, "Y": 2.38, "F": -0.81}, "mean_basin_volumes_Å3": {"Rb": 26.7, "Ag": 24.2, "Y": 12.4, "F": 17.4}}, "structure": {"cell": {"a": 6.988, "b": 10.826, "c": 8.152, "beta": 102.66}, "sites": [["Rb", "4e", 0, 0.3419, 0.25], ["Ag", "4e", 0, 0.6624, 0.25], ["Y", "4a", 0, 0, 0], ["F", "4e", 0, 0.0746, 0.25], ["F", "8f", 0.1009, 0.1796, 0.5946], ["F", "8f", 0.1952, 0.4455, 0.9679]], "relaxed_in": "r²SCAN", "starting_structure": "a calculated one from the Alexandria database"}, "ground_state": {"method": "r²SCAN", "program": "our DFT code", "energy_above_hull_meV_per_atom": 93, "magnetic_order": "none"}, "run_times": {"this_property": ["Our DFT code, r²SCAN single point with Bader charges (16 atoms, 144 k-points): 11 s on 16 vCPUs (Intel Xeon)."]}}